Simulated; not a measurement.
{"fragment": "CH2CHCHCH2", "formula": "C4H6", "face": "HfN(100)", "about": "Part of a network of reactions for the thermal atomic layer deposition of HfN on itself. The slab was cut from the crystal at rev-vdW-DF2's lattice (a = 4.529 Å), and is 6.9 Å thick, with its lowest 50% of atoms held and Hf and N outermost. In rev-vdW-DF2 it had the lowest surface energy of 6 endings with the film's own formula, of 6 low-index faces that aren't polar, each in its smallest cell. In rev-vdW-DF2's tests of this slab with Cl, CO and an adatom, a finer k-mesh than the energies' moved an energy of adsorption by up to 0.02 eV (1.1%), a wider cell (where the site was the same) by 0.01 eV (0.6%), and more held layers by 0.07 eV (3.0%), where the percentages are of those energies' mean size. Its low work function can bring the program's warning of density in the vacuum, but 7.5 Å more vacuum moved the energies of NH₃, NH₂ and Br by at most 0.001 eV (0.1% of their binding). Vibrations are taken on a rigid slab, so by the reduced mass the stretch of a bond to one of its N, other than H's, can be a quarter or more too low.", "method": "Plane-wave PAW DFT. rev-vdW-DF2 made the structures and vibrations, from starts that learned potentials proposed, and r²SCAN+rVV10, optB88-vdW and RPBE are single points on those structures. optB88-vdW is close kin to rev-vdW-DF2, so their agreement shows little, and RPBE has no dispersion, so it binds large fragments too weakly. A star marks what is adsorbed. Each fragment is alone in its cell on a clean face, where a film that grows is crowded and rough. Energies are electronic, with no zero-point energy unless they say so. The slab is Hf40N40, with its lowest 40 atoms held, in a cell of 1.03 nm² by 22.5 Å, with a dipole correction. Its k-mesh is 2×2 shifted for structures and 3×3 for energies, which are extrapolated from a Gaussian smearing of 0.2 eV. Each energy had a search for lower electronic states. rev-vdW-DF2's also tested for a magnet, and the other methods have spin only where it found one. Free molecules and solids were relaxed in rev-vdW-DF2 too, in cells and meshes of their own, and each method has one cutoff for them and the slab. Atoms count as bonded within 1.22 times the sum of their covalent radii plus 0.1 Å, and hollows of different stacking aren't told apart. Wavenumbers are with the slab held still, so by the reduced mass the stretch of a bond to one of its atoms is too low, by up to about half where that atom is much the lighter.", "search": "The learned potential PET-MAD relaxed 112 starts, which were made by docking it at random sites. It then tried 64 changes to the lowest. Another learned potential relaxed 144 more starts. DFT relaxed 4 of the proposed structures.", "known_errors": ["Against 9 binding energies of H, O and small molecules on Ru, Rh and Ir, derived from measurements, the mean absolute error was 0.33 eV (29% of the mean size) in rev-vdW-DF2, 0.49 (43%) in r²SCAN+rVV10, 0.33 (29%) in optB88-vdW and 0.29 (25%) in RPBE. In rev-vdW-DF2, all of them were too strong. RPBE's error is mostly that of NH₃ and two alkanes, which it binds too weakly or not at all. In rev-vdW-DF2, 7 differences between them of over 0.2 eV (0.61 on average) were 25% off, and 100% had the right sign. So rev-vdW-DF2 missed our pass mark (0.2 eV and 25%, with differences under 50% off and 85% right in sign). Trends between faces are barely tested. No measured case had a halogen, a precursor or a large ligand, or was on Mo or a compound.", "A random 75 early fragments were searched again, about three times as hard and from another seed. In rev-vdW-DF2 that found a state over 0.1 eV lower (3% of a mean formation energy) in 6 of them, by at most 0.8 eV. The larger ones among them had had about 50 to 65 starts on PET-MAD, where later ones have 112."], "first_starts_that_became_something_else_on_PET-MAD": {"cyclo[CH(CH2)CH2CH]*": 1}, "adsorption_energy_eV": {"reaction": "CH2CHCHCH2(g) → CH2CHCHCH2*", "rev-vdW-DF2": -2.38, "r²SCAN+rVV10": -2.96, "optB88-vdW": -2.56, "RPBE": -1.45, "range": "1.51 eV, 65% of their mean size (0.58 eV without RPBE)", "signs": "agree"}, "formation_energy_eV": {"reaction": "4 CH4(g) → CH2CHCHCH2* + 5 H2(g)", "rev-vdW-DF2": 2.39, "r²SCAN+rVV10": 2.39, "optB88-vdW": 2.14, "RPBE": 3.62, "range": "1.48 eV, 56% of their mean size (0.25 eV without RPBE)", "signs": "agree"}, "desorption": {"about": "Whole, by detailed balance with an ideal gas, assuming that every collision sticks with no barrier, on 15 sites a nm². It may react sooner. The adsorbate's atoms vibrate harmonically on a rigid slab, with imaginary modes and those under 50 cm⁻¹ raised to that, which understates the entropy of what is loosely bound.", "°C": [200, 300, 400], "rev-vdW-DF2_zero_point_change_on_adsorbing_eV": -0.02, "free_energy_of_adsorption_at_10_Pa_eV": {"rev-vdW-DF2": [-1.06, -0.79, -0.51], "r²SCAN+rVV10": [-1.65, -1.37, -1.1], "optB88-vdW": [-1.25, -0.97, -0.7], "RPBE": [-0.14, 0.14, 0.41]}, "log10_rate_constant_per_s": {"rev-vdW-DF2": [-7.3, -2.9, 0.1], "r²SCAN+rVV10": [-13.5, -8.1, -4.3], "optB88-vdW": [-9.3, -4.6, -1.3], "RPBE": [2.6, 5.2, 7.0], "range": [16.1, 13.3, 11.3], "range_without_RPBE": [6.2, 5.2, 4.4]}}, "in_rev-vdW-DF2": {"bonded": "C to 1 Hf (×4)", "bonds_to_the_slab_Å": {"C1–Hf(s)": [2.35], "C4–Hf(s)": [2.73], "C6–Hf(s)": [2.74], "C8–Hf(s)": [2.35]}, "own_bonds_Å": {"C1–C4": 1.48, "C4–C6": 1.38, "C6–C8": 1.48}, "bader_charge_e": -1.19, "bader_charges_e": {"C1": -0.38, "C4": -0.14, "C6": -0.13, "C8": -0.38}, "work_function_eV": {"clean": 2.87, "with_it": 3.38}, "d_band_centre_of_the_bonded_atoms_when_clean_eV": 1.44, "largest_move_of_a_slab_atom_Å": 0.23, "wavenumbers_cm-1": "111 118 124 253 275 322 383 477 522 531 626 734 864 880 926 931 1009 1037 1140 1237 1348 1390 1398 1518 2898 2905 2951 2955 2977 3000", "poses_and_their_eV_above_it_on_the_structures_mesh": [["C to 1 Hf (×4)", 0.0], ["C to 1 Hf (×2)", 0.48], ["C to 1 Hf (×4)", 0.53]], "structure_Å": "C1 0.00 0.00 2.34; H2 0.89 -0.24 2.95; H3 -0.83 -0.64 2.68; C4 -0.34 1.44 2.45; H5 0.52 2.11 2.64; C6 -1.57 2.05 2.45; H7 -1.56 3.13 2.64; C8 -2.92 1.45 2.34; H9 -3.65 2.01 2.95; H10 -2.93 0.39 2.68; Hf(s) 0.45 -0.49 0.09; Hf(s) -0.55 2.53 -0.04; Hf(s) -3.56 1.52 0.08"}, "run_times": ["a search for a fragment's poses with the learned potential PET-MAD (90 atoms): 453 s on 16 vCPUs (AMD EPYC).", "relaxations with a learned potential, and not DFT (90 atoms): 16 s on one shared H100.", "rev-vdW-DF2 relaxation of a slab, 5 runs (80 to 90 atoms): 41 to 353 s each on 16 vCPUs (AMD EPYC, Intel Xeon).", "rev-vdW-DF2 single point on a slab, with a search for lower electronic states, 3 runs (80 to 90 atoms): 29 to 457 s each on 16 vCPUs (AMD EPYC).", "r²SCAN+rVV10 single point on a slab, with a search for lower electronic states, 2 runs (80 to 90 atoms): 220 to 399 s each on 16 vCPUs (AMD EPYC, Intel Xeon).", "optB88-vdW single point on a slab, with a search for lower electronic states, 2 runs (80 to 90 atoms): 79 to 164 s each on 16 vCPUs (AMD EPYC, Intel Xeon).", "RPBE single point on a slab, with a search for lower electronic states, 2 runs (80 to 90 atoms): 47 to 51 s each on 16 vCPUs (AMD EPYC).", "rev-vdW-DF2 force constants of an adsorbate by finite differences in the DFT code, 2 runs (90 atoms): 530 to 673 s each on 16 vCPUs (AMD EPYC)."]}